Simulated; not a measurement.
{"reaction": "[Bi(C₂O₄)(H₂O)₆]⁺ + C₂O₄²⁻ ⇌ [Bi(C₂O₄)₂(H₂O)₄]⁻ + 2 H₂O", "what": "Binding of C₂O₄²⁻, to give Bi(III) with 2 × oxalate, at a net charge of −1", "ligand": {"name": "oxalate", "as_a_neutral_molecule": "C₂H₂O₄", "SMILES_without_its_movable_protons,_and_with_its_donors_numbered": "[O-:1]C(=[O:2])C([O-:3])=[O:4]"}, "about": "An equilibrium in water at 25 °C and infinite dilution, of the sort that decides what wet etches, cleans and polishes dissolve and keep in solution. A complex here has one central atom, and is given in its lowest form found, with whatever number of bound waters that has. Ions and ligands are crossed to fill series, so many of these species would really precipitate, polymerise or react further, or form too slowly to be seen, and none of that is considered.", "series": ["Binding of C₂O₄²⁻, to give M(III) with 2 × oxalate, at a net charge of −1", "Binding of L, with a charge of −2, to give Bi(III) with 2 × L, at a net charge of −1", "Binding of C₂O₄²⁻, to give Bi(III) with n × oxalate, at a net charge of +3 − 2n"], "method": {"solvent": "There are two models of the water, both inside a continuum. The fuller one gives each solute 12 explicit outer waters, beyond any that are bound to its centre. The other has no outer waters. The continuum has no hydrogen bonds, and hydrates small or highly charged ions too weakly, so without outer waters a reaction that neutralises charge is often too favourable by many powers of ten.", "structures": "The learned potential OrbMol-v2, with a cheap continuum and corrections from DFT, searched the number of bound waters, the donors, the protons' places, the shape and the conformation. The lowest forms were then relaxed in B3LYP-D4 by PySCF, in C-PCM water with SMD's radii, with def2-SVP on H to F, def2-TZVP on heavier atoms (less the main groups' f functions), and diffuse functions on N, chalcogens and halogens. They were ranked by their free energy in ωB97M-V, the main method, less 8 kJ/mol for each bound water, which is our estimate of its gain from outer waters. The lowest was given outer waters, as were any close second and any likely form with one or two more bound waters, which may last only among outer ones. The lowest of those was then taken, by that method and the potential's vibrations, or by DFT's own where those were in doubt. It's used in every method. The model with no outer waters uses the form from which that cluster was begun, which needn't be its own lowest. Except under its clusters, a species is described below as it is with no outer waters.", "outer_waters": "The learned potential searched about 250 arrangements of the outer waters on that form, and B3LYP-D4 relaxed the whole of the likeliest cluster in which the solute keeps its protons and ligands. Its vibrations are from one-sided differences of DFT's forces, less the potential's estimate of their anharmonic error. A solute X has the chemical potential of X(H₂O)₁₂, less that of (H₂O)₁₂ at a twelfth of the liquid's concentration. One minimum so stands for the liquid's many arrangements. Bound waters may come off as it relaxes, which leaves more than 12 outer ones, and those further ones are subtracted at water's own chemical potential. The solute's conformation isn't searched again among the waters, so it may keep an inner hydrogen bond that they would really open. A free ligand, or an ion with only water's ligands, usually has the mean of two or three independent searches. Any CCSD(T) value with outer waters is ωB97M-V's, plus what CCSD(T) changes in the reaction without them, in which each proton is for this counted as H₃O⁺ less H₂O. There is none if a species has another form among the waters.", "free_energies": "All methods share the terms for nuclear motion: a rigid rotor with B3LYP-D4's unscaled harmonic vibrations, from differences of its forces, with Grimme's free-rotor entropy for modes under about 100 cm⁻¹. Small imaginary wavenumbers, which waters' nearly free turns often give, count as real. The terms include the spin's multiplicity and the symmetry number, which for a complex and its clusters is that of its donors on the nearest ideal polyhedron, halved if it's chiral and its ligand isn't. A linear complex has the whole molecule's, if that is larger. Other forms, conformers and orbital degeneracy aren't counted. Solutes are at 1 mol/L, and water is the pure liquid.", "energies": "Final energies are single points by PySCF, in the def2-TZVPD basis with density fitting, in SMD's continuum of water at 25 °C, with SMD18's radii for Br and I and at least 2 Å for each metal. Elements past Kr have def2's scalar-relativistic core potentials, and there is no other relativity, no spin–orbit coupling and no counterpoise correction. The second continuum is C-PCM, with 1.2 times the van der Waals radii (1.32 Å for H, and at least 2.4 Å for metals) and no surface tensions. The values in a vacuum are on the same structures. There most ions with two or more negative charges don't bind their last electrons, which only the basis holds in. CCSD(T) is a composite estimate of its basis limit in a vacuum, with ωB97M-V's solvation energy added: Hartree–Fock in quadruple zeta, MP2's correlation extrapolated from triple and quadruple zeta (both by PySCF), and Psi4's DLPNO-CCSD(T) less its local MP2 in triple zeta, with its normal cut-offs, but for a tight one on pairs and looser ones on triples. The bases are jun-cc-pV(n+d)Z for H, B to F and Al to Cl, cc-pwCVnZ for the d block, and aug-cc-pwCVnZ less its highest diffuse shell for the heavier p block, with core potentials from Cu on. The d block's outer cores and the heavier p block's d shells are correlated, and other cores are frozen. On 14 small reactions of ours, the local approximation was 0.014 eV (0.6% of their mean size) from canonical CCSD(T) on average, and at most 0.04 eV (3%), and bound every complex a little too weakly.", "water": "With outer waters, a water molecule's chemical potential is the step from (H₂O)₁₂ to (H₂O)₁₃, by the means of about 16 searches of each. Without them, it's that of one molecule in the continuum, at 55.34 mol/L.", "properties": "Charges, spins and Wiberg's bond orders are of ωB97M-V's orbitals in SMD, in intrinsic atomic orbitals that are built on the free atoms' Hartree–Fock orbitals. The frontier levels are that calculation's too, where the lowest empty one is often a diffuse state, and the dipole is about the centre of mass.", "tests": "Of 464 species that were searched again with twice the starts, 13 came out over 14 kJ/mol lower with outer waters, which is 2.5 powers of ten in a constant, and 13 as much higher. The largest fall was 25 kJ/mol. Of 925 searches of outer waters on ions that had several, 1 ended over 25 kJ/mol above their middle one, or the lower of two. Such a stray is left out, but wouldn't be noticed in a complex with a ligand, which nearly always has only one. In 189 reactions with no outer waters, ωB97M-V/def2-QZVPPD was 2.9 kJ/mol from the main method on average (4.2% of their free energies' mean size). In 189 reactions with no outer waters, ωB97M-V by Psi4 was 0.9 kJ/mol from the main method on average (1.3% of their free energies' mean size).", "runs": "The runs below include those on rival forms, whose warnings needn't apply to the forms that are used."}, "results": [{"model": "with 12 outer waters", "equation": "[Bi(C₂O₄)(H₂O)₆]⁺ + C₂O₄²⁻ ⇌ [Bi(C₂O₄)₂(H₂O)₄]⁻ + 2 H₂O", "known_error": "Against 553 binding constants that were measured, or follow from measured constants, ωB97M-V's values with 12 outer waters were 2.5 powers of ten off on average (50% of their mean size), with a mean error of +1.8. The other methods' average misses were: PBE0-D3(BJ) 3.3, r²SCAN-D4 2.9, CCSD(T) 2.5 (on 131). Between like-charged cases that differ only in the ion or the ligand, the 2741 changes were off by 67% of their measured mean size, and 92% of the 1754 of a power of ten or more had the right sign. Within one oxidation state, the 2708 changes were off by 67% of their measured mean size, and 92% of the 1736 of a power of ten or more had the right sign. The check of ωB97M-V, whose marks were 2 powers of ten, 50% and 85%, was missed. For the 172 with a ligand that we class, like this one, as binding by two donors, the mean error was +2.3, with a standard deviation of 1.8. For the 7 with this case's charges, the mean error was +0.3, with a standard deviation of 2.8. For the 3 with this ion, the mean error was +3.4. For the 9 with this ligand, the mean error was +1.9, with a standard deviation of 1.5.", "scatter": "Independent searches of one solute's outer waters scatter by about 6 kJ/mol, which here is a standard deviation of about 1.5 in the value.", "log₁₀ K of binding": {"ωB97M-V": 5.3, "PBE0-D3(BJ)": 5.2, "r²SCAN-D4": 4.5}, "agreement": "The 3 methods agree in sign, and span 0.8, or 15% of ωB97M-V's value. They share the structures and the model of the water, whose errors aren't in that spread."}, {"model": "with no outer waters", "equation": "[Bi(C₂O₄)(H₂O)₆]⁺ + C₂O₄²⁻ ⇌ [Bi(C₂O₄)₂(H₂O)₃]⁻ + 3 H₂O", "known_error": "Against 553 binding constants that were measured, or follow from measured constants, ωB97M-V's values with no outer waters were 9.3 powers of ten off on average (185% of their mean size), with a mean error of +9.3. The other methods' average misses were: PBE0-D3(BJ) 10.0, r²SCAN-D4 10.1, LC-ωPBE-D3(BJ) 10.4, CCSD(T) 9.1 (on 188). Between like-charged cases that differ only in the ion or the ligand, the 2741 changes were off by 121% of their measured mean size, and 93% of the 1754 of a power of ten or more had the right sign. Within one oxidation state, the 2708 changes were off by 120% of their measured mean size, and 93% of the 1736 of a power of ten or more had the right sign. The check of ωB97M-V, whose marks were 2 powers of ten, 50% and 85%, was missed. For the 172 with a ligand that we class, like this one, as binding by two donors, the mean error was +9.8, with a standard deviation of 4.6. For the 7 with this case's charges, the mean error was +9.1, with a standard deviation of 3.3. For the 3 with this ion, the mean error was +9.9. For the 9 with this ligand, the mean error was +8.8, with a standard deviation of 1.9.", "log₁₀ K of binding": {"ωB97M-V": 15.9, "PBE0-D3(BJ)": 15.7, "r²SCAN-D4": 15.4, "LC-ωPBE-D3(BJ)": 16.6, "CCSD(T)": 18.0}, "agreement": "The 5 methods agree in sign, and span 2.6, or 16% of ωB97M-V's value. They share the structures and the model of the water, whose errors aren't in that spread.", "in_another_continuum": {"ωB97M-V in C-PCM": 22.9}}], "free_energy's_parts_kJ_per_mol": {"ωB97M-V energy in a vacuum": -998.5, "ωB97M-V SMD solvation": 940.3, "B3LYP-D4 nuclear motion, with spin and symmetry": -32.8, "total with no outer waters": -91.0, "ωB97M-V change to the model with outer waters": 60.9, "total with 12 outer waters": -30.1}, "species": [{"species": "[Bi(C₂O₄)(H₂O)₆]⁺", "spin": "singlet", "coordination_number": 8, "shape": "square antiprismatic", "bonds_to_the_centre": [{"donor": "carboxyl O of C₂O₄", "B3LYP-D4_lengths_Å": [2.321, 2.345], "ωB97M-V_bond_orders": [0.37, 0.34]}, {"donor": "H₂O", "B3LYP-D4_lengths_Å": [2.504, 2.532, 2.576, 2.601, 2.605, 2.704], "ωB97M-V_bond_orders": [0.24, 0.23, 0.2, 0.19, 0.18, 0.14]}], "ωB97M-V_charges_e": {"Bi": 1.81, "C₂O₄": -1.52, "H₂O, on average": 0.12}, "most_positive_proton": {"on": "O", "ωB97M-V_charge_e": 0.433, "B3LYP-D4_bond_length_Å": 0.972}, "ωB97M-V_levels_eV": {"highest filled": -9.997, "lowest empty": 0.475}, "ωB97M-V_dipole_D": 29.32, "ωB97M-V_SMD_solvation_energy_kJ_per_mol": -561.3, "CCSD_T1_diagnostic": 0.0152, "B3LYP-D4_zero_point_energy_kJ_per_mol": 442.3, "symmetry_number": 1, "searched": {"relaxations by the learned potential": 660, "constitutions ranked by DFT": 94, "forms that DFT began to relax": 17}, "other_forms": [{"form": "[Bi(C₂O₄)(H₂O)₅]⁺", "spin": "singlet", "shape": "pentagonal bipyramidal", "donors": {"carboxyl O of C₂O₄": 2, "H₂O": 5}, "free_energy_above_it_with_no_outer_waters_kJ_per_mol": {"ωB97M-V": -4.6, "PBE0-D3(BJ)": -4.8, "r²SCAN-D4": -2.1, "LC-ωPBE-D3(BJ)": -7.6}}, {"form": "[Bi(C₂O₄)(H₂O)₄]⁺", "spin": "singlet", "shape": "octahedral", "donors": {"carboxyl O of C₂O₄": 2, "H₂O": 4}, "free_energy_above_it_with_no_outer_waters_kJ_per_mol": {"ωB97M-V": -3.4, "PBE0-D3(BJ)": -5.7, "r²SCAN-D4": 1.7, "LC-ωPBE-D3(BJ)": -10.2}}], "forms_compared_with_outer_waters": {"about": "Each is from its own search, and as DFT left it. Their free energies are by ωB97M-V and the learned potential's vibrations, and are unsure by about 10 kJ/mol. ", "forms": [{"form": "[Bi(C₂O₄)(H₂O)₆]⁺", "spin": "singlet", "shape": "dodecahedral", "donors": {"carboxyl O of C₂O₄": 2, "H₂O": 6}, "free_energy_kJ_per_mol": 0}, {"form": "[Bi(C₂O₄)(H₂O)₅]⁺", "spin": "singlet", "shape": "capped trigonal prismatic", "donors": {"carboxyl O of C₂O₄": 2, "H₂O": 5}, "free_energy_kJ_per_mol": 10}]}, "its_clusters_with_outer_waters": [{"hydrogen_bonds_given_to_the_outer_waters": 12, "hydrogen_bonds_taken_from_them": 6, "ωB97M-V_charge_on_them_e": 0.39, "B3LYP-D4_bonds_to_the_centre_Å": {"carboxyl O of C₂O₄": [2.332, 2.374], "H₂O": [2.415, 2.567, 2.596, 2.64, 2.645, 2.75]}, "ωB97M-V_chemical_potential_less_that_with_no_outer_waters_kJ_per_mol": -28.3}]}, {"species": "C₂O₄²⁻", "spin": "singlet", "ωB97M-V_most_negative_donor's_charge_e": -0.78, "ωB97M-V_levels_eV": {"highest filled": -8.676, "lowest empty": 1.176}, "ωB97M-V_dipole_D": 0.0, "ωB97M-V_SMD_solvation_energy_kJ_per_mol": -932.7, "CCSD_T1_diagnostic": 0.0196, "B3LYP-D4_zero_point_energy_kJ_per_mol": 61.3, "symmetry_number": 4, "searched": {"relaxations by the learned potential": 176, "constitutions ranked by DFT": 1, "forms that DFT began to relax": 2}, "its_clusters_with_outer_waters": [{"hydrogen_bonds_given_to_the_outer_waters": 0, "hydrogen_bonds_taken_from_them": 8, "ωB97M-V_charge_on_them_e": -0.58, "ωB97M-V_chemical_potential_less_that_with_no_outer_waters_kJ_per_mol": -24.8}, {"hydrogen_bonds_given_to_the_outer_waters": 0, "hydrogen_bonds_taken_from_them": 8, "ωB97M-V_charge_on_them_e": -0.53, "ωB97M-V_chemical_potential_less_that_with_no_outer_waters_kJ_per_mol": -19.6}, {"hydrogen_bonds_given_to_the_outer_waters": 0, "hydrogen_bonds_taken_from_them": 8, "ωB97M-V_charge_on_them_e": -0.59, "ωB97M-V_chemical_potential_less_that_with_no_outer_waters_kJ_per_mol": -25.5}]}, {"species": "[Bi(C₂O₄)₂(H₂O)₃]⁻", "spin": "singlet", "coordination_number": 7, "shape": "distorted pentagonal bipyramidal", "bonds_to_the_centre": [{"donor": "carboxyl O of C₂O₄", "B3LYP-D4_lengths_Å": [2.28, 2.325, 2.35, 2.399], "ωB97M-V_bond_orders": [0.41, 0.36, 0.34, 0.3]}, {"donor": "H₂O", "B3LYP-D4_lengths_Å": [2.662, 2.664, 2.682], "ωB97M-V_bond_orders": [0.16, 0.15, 0.15]}], "ωB97M-V_charges_e": {"Bi": 1.79, "C₂O₄, on average": -1.53, "H₂O, on average": 0.09}, "most_positive_proton": {"on": "O", "ωB97M-V_charge_e": 0.424, "B3LYP-D4_bond_length_Å": 0.971}, "ωB97M-V_levels_eV": {"highest filled": -9.812, "lowest empty": 0.659}, "ωB97M-V_dipole_D": 29.76, "ωB97M-V_SMD_solvation_energy_kJ_per_mol": -461.3, "CCSD_T1_diagnostic": 0.0173, "B3LYP-D4_zero_point_energy_kJ_per_mol": 319.6, "symmetry_number": 0.5, "searched": {"relaxations by the learned potential": 308, "constitutions ranked by DFT": 32, "forms that DFT began to relax": 9}, "other_forms": [{"form": "[Bi(C₂O₄)₂(H₂O)₂]⁻", "spin": "singlet", "shape": "pentagonal pyramidal", "donors": {"carboxyl O of C₂O₄": 4, "H₂O": 2}, "free_energy_above_it_with_no_outer_waters_kJ_per_mol": {"ωB97M-V": -6.8, "PBE0-D3(BJ)": -6.1, "r²SCAN-D4": -5.1, "LC-ωPBE-D3(BJ)": -8.8}}, {"form": "[Bi(C₂O₄)₂(H₂O)]⁻", "spin": "singlet", "shape": "square pyramidal", "donors": {"carboxyl O of C₂O₄": 4, "H₂O": 1}, "free_energy_above_it_with_no_outer_waters_kJ_per_mol": {"ωB97M-V": -11.5, "PBE0-D3(BJ)": -13.6, "r²SCAN-D4": -8.0, "LC-ωPBE-D3(BJ)": -17.7}}], "B3LYP-D4_harmonic_wavenumbers_cm⁻¹": "97i 26 30 31 46 52 60 68 72 90 100 110 120 136 139 163 167 170 181 186 211 226 238 321 347 350 354 357 401 405 425 490 492 494 505 579 580 771 774 853 856 893 896 1305 1314 1406 1423 1566 1566 1568 1659 1669 1673 1688 3747 3749 3755 3826 3828 3836", "B3LYP-D4_atoms_Å": "Bi 0.000 0.000 0.000; O 1.482 -3.685 1.697; C 0.847 -2.761 1.192; O 1.332 -1.594 0.940; C -0.661 -2.976 0.815; O -1.252 -1.967 0.293; O -1.179 -4.073 1.038; O 2.087 0.588 -1.027; C 2.371 0.075 -2.163; O 3.399 0.293 -2.813; C 1.299 -0.908 -2.753; O 0.254 -1.103 -2.031; O 1.500 -1.431 -3.851; O 1.464 1.349 1.770; O -2.220 0.571 -1.352; O -1.295 0.190 2.341; H 2.260 1.648 1.301; H 1.012 2.166 2.038; H -2.350 -0.098 -2.044; H -3.005 0.496 -0.785; H -1.492 1.107 2.593; H -2.160 -0.244 2.274", "forms_compared_with_outer_waters": {"about": "Each is from its own search, and as DFT left it. Their free energies are by ωB97M-V and the learned potential's vibrations, and are unsure by about 10 kJ/mol. ", "forms": [{"form": "[Bi(C₂O₄)₂(H₂O)₄]⁻", "spin": "singlet", "shape": "dodecahedral", "donors": {"carboxyl O of C₂O₄": 4, "H₂O": 4}, "free_energy_kJ_per_mol": 0}, {"form": "[Bi(C₂O₄)₂(H₂O)₃]⁻", "spin": "singlet", "shape": "capped trigonal prismatic", "donors": {"carboxyl O of C₂O₄": 4, "H₂O": 3}, "free_energy_kJ_per_mol": 8}, {"form": "[Bi(C₂O₄)₂(H₂O)₂]⁻", "spin": "singlet", "shape": "pentagonal pyramidal", "donors": {"carboxyl O of C₂O₄": 4, "H₂O": 2}, "free_energy_kJ_per_mol": 8}]}, "its_clusters_with_outer_waters": [{"its_form_in_this_cluster": {"form": "[Bi(C₂O₄)₂(H₂O)₄]⁻", "spin": "singlet", "shape": "dodecahedral", "donors": {"carboxyl O of C₂O₄": 4, "H₂O": 4}}, "hydrogen_bonds_given_to_the_outer_waters": 7, "hydrogen_bonds_taken_from_them": 10, "ωB97M-V_charge_on_them_e": -0.05, "B3LYP-D4_bonds_to_the_centre_Å": {"carboxyl O of C₂O₄": [2.361, 2.398, 2.412, 2.418], "H₂O": [2.592, 2.643, 2.657, 2.681]}, "ωB97M-V_chemical_potential_less_that_with_no_outer_waters_kJ_per_mol": -17.9}], "the_first_cluster's_B3LYP-D4_atoms_Å": "Bi 0.000 0.000 0.000; O 0.394 -3.648 2.421; C 0.097 -2.739 1.645; O 0.842 -1.726 1.374; C -1.287 -2.768 0.910; O -1.422 -1.948 -0.053; O -2.163 -3.547 1.318; O 2.369 0.032 -0.368; C 2.891 -0.686 -1.265; O 4.120 -0.878 -1.382; C 1.899 -1.351 -2.273; O 0.664 -1.228 -1.974; O 2.337 -1.937 -3.271; O 1.175 1.612 1.734; O -2.278 0.716 -1.219; O -1.579 0.174 2.048; H 1.772 1.002 2.243; H 1.776 2.165 1.182; H -3.012 0.232 -0.807; H -2.370 1.655 -0.926; H -1.704 1.127 2.246; H -2.472 -0.227 1.922; O 0.363 2.308 -1.266; H 1.161 2.731 -0.862; H -0.419 2.833 -0.977; O -3.957 -1.235 1.781; H -3.580 -2.113 1.574; H -4.475 -1.001 0.995; O 5.102 -0.344 1.241; H 4.818 -0.480 0.309; H 5.507 0.536 1.247; O 3.256 1.833 -4.137; H 3.544 0.962 -4.501; H 2.270 1.792 -4.108; O 4.495 2.124 -1.725; H 4.028 2.023 -2.596; H 4.647 1.208 -1.435; O -1.283 -0.273 -3.691; H -1.772 0.137 -2.947; H -0.589 -0.785 -3.224; O -1.174 2.886 2.282; H -0.242 2.564 2.222; H -1.213 3.488 3.040; O 2.754 -0.325 2.830; H 3.573 -0.324 2.284; H 2.166 -0.979 2.392; O -2.002 3.266 -0.282; H -1.788 3.259 0.684; H -2.473 4.093 -0.460; O 4.115 -0.668 -5.023; H 4.960 -0.690 -4.520; H 3.503 -1.178 -4.450; O 6.226 -0.767 -3.189; H 5.510 -0.818 -2.519; H 6.625 0.106 -3.057; O 0.496 1.920 -3.965; H 0.450 2.133 -3.002; H -0.091 1.135 -4.041; O 2.640 3.149 -0.041; H 2.836 4.088 0.092; H 3.359 2.793 -0.633"}], "run_times": ["a search by a learned potential (OrbMol-v2, with a cheap continuum), with single points by B3LYP-D4 in C-PCM water in PySCF (25 atoms): 359 s on 16 vCPUs (AMD EPYC).", "relaxation of the likeliest forms by B3LYP-D4 in C-PCM water, in PySCF, 4 runs (22 to 25 atoms): 258 to 1,120 s each on 8 vCPUs (AMD EPYC, Intel Xeon).", "a search by a learned potential (OrbMol-v2, with a cheap continuum), with single points and forces by B3LYP-D4 in C-PCM water in PySCF, 3 runs (25 to 31 atoms): 363 to 1,103 s each on 16 vCPUs (AMD EPYC, Intel Xeon).", "relaxation of the likeliest forms by B3LYP-D4 in C-PCM water, in PySCF, 2 runs (28 atoms): 888 to 1,121 s each on 16 vCPUs (AMD EPYC, Intel Xeon).", "a search by a learned potential (OrbMol-v2, with a cheap continuum), with single points by B3LYP-D4 in C-PCM water in PySCF, 2 runs (3 to 6 atoms): 18 to 52 s each on 8 vCPUs (AMD EPYC).", "relaxation of the likeliest forms by B3LYP-D4 in C-PCM water, in PySCF, 2 runs (3 to 6 atoms): 17 to 27 s each on 4 vCPUs (AMD EPYC).", "vibrations by B3LYP-D4 in C-PCM water, in PySCF, 2 runs (3 to 6 atoms): 5 to 36 s each on 4 vCPUs (AMD EPYC).", "def2-TZVPD single points in PySCF, in four functionals in SMD water, and in ωB97M-V also in C-PCM and a vacuum, 12 runs (3 to 22 atoms): 11 to 886 s each on 4 vCPUs (AMD EPYC, Intel Xeon).", "def2-TZVPD single points in PySCF, in four functionals in SMD water, and in ωB97M-V also in C-PCM and a vacuum, 6 runs (19 to 25 atoms): 592 to 1,125 s each on 8 vCPUs (AMD EPYC, Intel Xeon).", "vibrations by B3LYP-D4 in C-PCM water, in PySCF, 7 runs (16 to 25 atoms): 399 to 911 s each on 16 vCPUs (AMD EPYC, Intel Xeon).", "a search of outer waters by a learned potential (OrbMol-v2, with a cheap continuum), 8 runs (42 to 61 atoms): 415 to 1,651 s each on 32 vCPUs (AMD EPYC, Intel Xeon).", "relaxation with outer waters by B3LYP-D4 in C-PCM water, in PySCF, 3 runs (58 to 61 atoms): 713 to 1,851 s each on 32 vCPUs (AMD EPYC, Intel Xeon).", "def2-TZVPD single points in PySCF, in three functionals in SMD water, 5 runs (55 to 61 atoms): 808 to 1,420 s each on 32 vCPUs (AMD EPYC).", "relaxation with outer waters by B3LYP-D4 in C-PCM water, in PySCF, 5 runs (42 to 58 atoms): 591 to 2,362 s each on 16 vCPUs (AMD EPYC, Intel Xeon).", "vibrations with outer waters by B3LYP-D4 in C-PCM water, in PySCF, 10 runs (42 to 61 atoms): 1,340 to 4,290 s each on 32 vCPUs (AMD EPYC, Intel Xeon).", "def2-TZVPD single points in PySCF, in three functionals in SMD water, 3 runs (42 atoms): 539 to 714 s each on 16 vCPUs (AMD EPYC).", "a search for forms with more bound waters by a learned potential (OrbMol-v2, with a cheap continuum), with single points by B3LYP-D4 in C-PCM water in PySCF (25 atoms): 119 s on 8 vCPUs (Intel Xeon)."]}